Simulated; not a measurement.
{"formula": "MgCrIr2", "space_group": "P4/mmm", "property": "electric field gradients and quadrupole couplings", "method": {"name": "r²SCAN", "program": "dft", "known_error": "In our tests on 74 crystals, none a known magnet or with a U, 83 quadrupole couplings lay typically 10% from the measured ones, but small ones can be far off, and in four salts with nearly degenerate d orbitals Fe's Mössbauer splittings were mostly 1.6 to 3 times too large."}, "notes": ["Spin–orbit coupling is left out, which can move the gradients at and beside Ir. In our tests it moved some heavy elements' by next to nothing, and Bi's in Bi₂Se₃ by over half.", "The gradients are those of the magnetic state, whose order, uneven filling of the orbitals or slight distortion can give a site a gradient or an asymmetry that the structure's symmetry forbids.", "The remaining notes are on the crystal's structure and ground state.", "r²SCAN puts the magnetic metals Cr, Fe and Co too low in energy beside many of their compounds, so one that has been made can seem unstable, most of all where that element is among its competing phases.", "r²SCAN can give a metal moments that are too large, or that the real one lacks, and can choose the wrong order."], "caution": "Some of these results are doubtful; see the notes after them.", "structure": {"cell": {"a": 3.033, "c": 6.163}, "sites": [["Mg", "1a", 0, 0, 0], ["Cr", "1b", 0, 0, 0.5], ["Ir", "2h", 0.5, 0.5, 0.265]], "relaxed_in": "r²SCAN", "starting_structure": "a calculated one from the Alexandria database"}, "values": {"sites": null}, "ground_state": {"method": "r²SCAN", "program": "dft", "energy_above_hull_meV_per_atom": 10, "magnetic_order": "antiferromagnetic"}, "notes_on_the_results": {"notes": ["The gradients are for atoms at rest. Vzz is the tensor's principal value of largest size, in 10²¹ V/m², and η its asymmetry. C_Q is the size of eQVzz/h, for ¹⁹¹Ir, which has spin 3/2 and Q = +816 mb (Stone, IAEA, INDC(NDS)-0833, 2021). None is given as a value, since a gradient at Ir didn't settle.", "The gradient at Ir didn't settle, since its Vzz of about −0.60 changes by 0.17 on a coarser mesh of k-points.", "Vzz at other sites: Mg +0.08, Cr +1.26.", "At another element's site that isn't called unsure, a coarser mesh of k-points may change the gradient by up to a quarter, or by 0.04 × 10²¹ V/m² where it is small.", "The remaining notes are on the crystal's structure and ground state.", "The crystal's relaxation moved far from the starting structure.", "In its magnetic order, a distortion strains the crystal by up to 0.2%, which is averaged out in the structure that is given."]}, "run_times": {"this_property": ["r²SCAN single point with electric field gradients, 2 runs (8 atoms, spin-polarised, 800 eV cutoff): 71 s (1,664 k-points) and 2.2 min (3,600 k-points) on 16 vCPUs (AMD EPYC)."]}}